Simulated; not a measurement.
{"formula": "LiBr", "space_group": "Fm-3m", "property": "infrared spectrum", "method": {"name": "r²SCAN, from the harmonic vibrations at Γ and the Born charges", "program": "dft", "known_error": "In our tests of r²SCAN on 200 measured infrared and Raman lines of 41 crystals, half of the frequencies were within 1.6% and nine in ten within 7%, soft ones worst, but no intensity was compared with a measurement."}, "notes": ["By symmetry, the optical modes are T1u, seen in infrared spectra alone.", "The lines are at their harmonic, transverse frequencies. Stability away from Γ wasn't calculated. Intensities are areas, averaged over directions and for a mole of the formula as it's written. A relative one has the largest as 100. Only the main shares of the kinetic energy are given.", "The remaining notes are on the crystal's structure and ground state.", "A real form can lie above another if it is made at high pressure or temperature. DFT can also misrank two forms, as r²SCAN puts rutile above anatase, and hcp Co above bcc.", "The gap of a halide in r²SCAN is typically 25 to 35% too narrow, by our tests."], "caution": "The crystal's structure or ground state is in some doubt; see the notes after the results.", "values": {"infrared_active_lines": 1, "strongest_line_cm-1": 158, "its_intensity_km_per_mol": 683, "total_intensity_km_per_mol": 683, "highest_polar_longitudinal_frequency_cm-1": 335, "lines": [{"frequency_cm-1": 158, "symmetry": "T1u", "relative_intensity": 100, "raman_active": false, "kinetic_energy": "Li 92%"}]}, "measured": ["The measured highest infrared-active phonon that isn't an LO mode is 170 cm⁻¹, by far-infrared transmission, on a film (Fuller, thesis, 1965).", "A measured frequency includes anharmonicity, which a harmonic one leaves out, and a mode that the measurement doesn't see can lie higher.", "Measured: zone-centre LO phonon 325 cm⁻¹ (NaCl type, infrared reflectivity oscillator fit).", "Measured: zone-centre LO phonon 324 cm⁻¹."], "structure": {"cell": {"a": 5.48}, "sites": [["Li", "4a", 0, 0, 0], ["Br", "4b", 0.5, 0.5, 0.5]], "relaxed_in": "r²SCAN", "starting_structure": "a measured one from the Crystallography Open Database"}, "ground_state": {"method": "r²SCAN", "program": "dft", "energy_above_hull_meV_per_atom": 7, "magnetic_order": "none"}, "notes_on_the_results": {"notes": ["The Born charges, as means over directions and each element's atoms, are 1.22 for Li and −1.22 for Br. A flat surface's strongest phonon polariton, at which the permittivity is −1, lies at 302 cm⁻¹.", "The remaining notes are on the crystal's structure and ground state.", "The crystal lies 7 meV per atom above another structure of this formula, one from the Materials Project in space group P6_3mc.", "The competing phase LiBr in space group P6_3mc has its ions in tetrahedra, and isn't the usual form, which is rock salt."]}, "run_times": {"this_property": ["r²SCAN DFPT Γ-point phonons, permittivity and Born charges with their ground state (2 atoms, 6×6×6 k-mesh, further k-points of its own for the field's response): 5 s on 4 vCPUs (AMD EPYC)."]}}